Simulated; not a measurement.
{"property": "adsorption energy", "adsorbate": "BH3", "adsorbate_name": "borane", "adsorbate_formula": "H3B", "surface": "bare Cu(111)", "series": ["Adsorption of compounds of B on bare Cu(111), changing the ligands", "Adsorption of the compounds MH3 on bare Cu(111), changing the central atom M", "Adsorption of BH3 on the close-packed faces of bare metals, changing the metal", "Adsorption of BH3 on the metals, nitrides and oxides that meet in selective deposition, changing the surface"], "definition": "The energy of the slab with one adsorbate, less those of the relaxed clean slab and the free adsorbate, so that a negative one means binding. It has no zero-point, thermal or spin–orbit term.", "method": "Plane-wave PAW DFT, with a dipole correction and Gaussian smearing of 0.2 eV, extrapolated to none. r²SCAN+rVV10 relaxed the slabs at a cutoff of 570 eV with a shifted 2×2 mesh, and their energies are single points with a shifted 4×4 mesh. rev-vdW-DF2, vdW-DF2 and RPBE each relaxed the lowest structure and its references again, with no search of its own (so a looser form may be lower in it) and with the slab scaled to its own lattice, at 510 eV (570 for vdW-DF2). The free adsorbate is in a box, at Γ with 0.01 eV of smearing. The DFT code's cutoffs are the middle of a smooth edge, and its single points have its search for lower electronic states. The slab's runs have no spin.", "slab": "The slab was cut from the bulk crystal, with 4 atomic layers. The lowest 2 are held at the bulk's places. Its cell has 64 Cu, and one adsorbate on one side, which is 1.14 per nm².", "search": "The learned potential PET-MAD with D3 and another learned potential proposed poses from 208 starts and 48 further moves. DFT took a few steps in 2 trials, and went on to relax 2. The search was for the whole molecule, and didn't look for its reactions, whose products may lie much lower. Starts were put in contact, so a barrier may lie between the gas and a structure here.", "known_errors": "Against 16 measured energies of NH₃ and small organic molecules on Cu, Ag, Au and Pt, r²SCAN+rVV10 failed our check. It missed them by 0.22 eV on average (31% of their mean), always binding too strongly, and changes between like cases by 0.22 eV (42%). The other methods' errors in the energies were 11% in rev-vdW-DF2, 34% in vdW-DF2 and 55% in RPBE (4 cases). None of those adsorbates had B. Against the RPA on its own structures, on Cu, Ru, Mo and TiN, r²SCAN+rVV10 bound molecules more strongly by 0.42 eV on average (44%, in 38 cases), and atoms and radicals by 0.45 eV (12%, in 17). rev-vdW-DF2 did so by 21% and 13%. In 70 random cases, two searches that were at least as thorough as this one differed by over 0.05 eV in five (by up to 1.2 eV, or about 50%), and in a sixth only one of them found a minimum with the molecule whole. So a lower structure is missed in a few per cent or more. In 25 cases, 1.3 to 2 times the area moved the energy by 0.02 eV on average (1%), and 0.19 at most. On ten metallic faces two more held layers moved CO's and O's energies by 0.06 eV on average (2%), and by 0.13 at most.", "notes": ["The energies count from a single molecule, but its vapour can be largely dimers or larger clusters, from which it would bind less strongly."], "adsorption_energy_eV": {"r²SCAN+rVV10": -1.69, "rev-vdW-DF2": -1.43, "vdW-DF2": -0.58, "RPBE": -0.99}, "agreement": "The 4 functionals agree on the sign. They span 1.11 eV, or 66% of r²SCAN+rVV10's value.", "the_same_from_half_of_B2H6_eV": {"r²SCAN+rVV10": -0.61, "rev-vdW-DF2": -0.4, "vdW-DF2": 0.13, "RPBE": -0.02}, "log10_of_the_desorption_rate_per_s": {"about": "Only an estimate, which takes the binding energy for the barrier. Its prefactor of 1e15 per second is assumed, and could be off by two or three powers of ten. Each 0.1 eV of error in the energy is about another, and r²SCAN+rVV10 mostly binds too strongly, so the true rate is probably higher, and may lie outside the range. A reaction may come first.", "150 °C": {"r²SCAN+rVV10": -5, "range_over_the_functionals": [-5, 8]}, "300 °C": {"r²SCAN+rVV10": 0, "range_over_the_functionals": [0, 10]}}, "in_r²SCAN+rVV10": {"geometry": {"about": "A bond here is a distance within 0.4 Å of the sum of two covalent radii, or 0.3 Å with H.", "binding": "Its B is bonded to 3 Cu of the surface; 3 of its H are each bonded to 1 Cu of the surface.", "bonds_to_the_surface": {"adsorbate B (which had bonds to 3 H) to surface Cu": {"ang": [2.11, 2.11, 2.11], "bond_index_ICOBI": [0.28, 0.27, 0.27]}, "adsorbate H (which had bonds to 1 B) to surface Cu": {"ang": [1.86, 1.86, 1.88], "bond_index_ICOBI": [0.04, 0.04, 0.04]}}, "height_of_its_lowest_B_over_the_outermost_Cu_ang": 1.56, "its_most_changed_bonds_free_and_adsorbed_ang": {"B–H": [[1.19, 1.243], [1.191, 1.243], [1.19, 1.239]]}, "angles_free_and_adsorbed_deg": {"at its bonded B": [[120.0, 120.0, 120.0], [112.4, 112.7, 112.7]]}, "largest_move_in_the_slab_but_for_H_ang": {"Cu": 0.08}, "shortest_distance_to_its_periodic_images_ang": 8.0}, "parts_of_the_energy_eV": {"straining_the_slab": 0.07, "straining_the_adsorbate": 0.73, "joining_the_two_in_those_shapes": -2.49}, "rVV10's_term_within_the_whole_eV": -0.19, "bader_charges_e": {"net_on_the_adsorbate's_atoms": -0.39, "at_its_closest_bonds_before_and_after": {"adsorbate B (which had bonds to 3 H)": [1.93, 1.31], "adsorbate H (which had bonds to 1 B)": [-0.64, -0.57], "surface Cu": [-0.03, 0.09]}}, "dipole_of_the_free_adsorbate_debye": 0.0, "work_function_clean_and_covered_eV": [4.93, 4.9], "d_band_centre_of_the_clean_site_from_the_fermi_level_eV": {"Cu": -2.6}, "vibrations": {"about": "Harmonic and unscaled. The slab is fixed but for atoms bonded to the adsorbate (unless 6.5 or more times as heavy as their partner), so some modes are partly the slab's. The zero-point change is with all of it fixed. The adsorbed list has only modes with over 12% of their kinetic energy on the adsorbate. Modes against the surface are rough, and those under 100 cm⁻¹ aren't listed.", "free_per_cm": [2690, 2689, 2552, 1195, 1195, 1156], "adsorbed_per_cm": [2266, 2240, 2186, 1049, 1015, 1002, 517, 500, 427, 426, 318, 317, 139, 139], "change_of_zero_point_energy_on_adsorption_eV": 0.04}, "structure": {"about": "In Å, from the slab's nearest atom, with z along the outward normal.", "cell_ang": [[10.07, 0.0, 0.0], [-5.035, 8.721, 0.0], [0.0, 0.0, 23.0]], "adsorbate": ["B 1.30 0.75 1.49", "H 2.32 0.15 1.85", "H 0.26 0.15 1.83", "H 1.29 1.94 1.83"], "nearest_atoms_of_the_slab": ["Cu 0.00 0.00 0.00", "Cu 1.29 2.24 0.00", "Cu 2.59 0.00 0.00", "Cu -1.26 2.22 -0.09", "Cu 1.29 -2.20 -0.09", "Cu 3.84 2.22 -0.09", "Cu -2.50 0.02 -0.09", "Cu 0.03 4.40 -0.09", "Cu 2.56 4.40 -0.09", "Cu -1.24 -2.17 -0.09", "Cu 5.09 0.02 -0.09", "Cu 3.83 -2.17 -0.09", "Cu 1.31 0.74 -2.04"]}}, "as_the_other_functionals_relaxed_it": {"rev-vdW-DF2": {"lattice_longer_by_percent": 1.3, "bond_from_its_B_to_Cu_ang": 2.13}, "vdW-DF2": {"lattice_longer_by_percent": 5.4, "binding": "Its B is bonded to 3 Cu of the surface, in a hollow with an atom of the next layer beneath it.", "bond_from_its_B_to_Cu_ang": 2.29}, "RPBE": {"lattice_longer_by_percent": 3.2, "binding": "Its B is bonded to 3 Cu of the surface; 2 of its H are each bonded to 1 Cu of the surface.", "bond_from_its_B_to_Cu_ang": 2.17}}, "orbital_levels_from_the_vacuum_eV": {"about": "An empty level within 1.2 eV of the vacuum is left out.", "r²SCAN+rVV10": {"free_adsorbate": {"highest_filled": -8.79, "lowest_empty": -2.52}}}, "runs_below": "They are those on the slab with its adsorbate, and any that ran out of memory. The references' had like inputs, and are left out with their warnings. The first steps were stopped after six on purpose, which the DFT code can call a failure.", "run_times": ["relaxations with a learned potential, and not DFT (68 atoms): 24 s on one shared H100.", "search for poses with the learned potential PET-MAD-S 1.6.0 and D3 (68 atoms): 452 s on 16 vCPUs (Intel Xeon).", "r²SCAN+rVV10 first steps from several poses in the DFT code (68 atoms): 158 s on 8 vCPUs (AMD EPYC).", "r²SCAN+rVV10 forces at displaced structures, for vibrations, in the DFT code (68 atoms): 2,318 s on 8 vCPUs (AMD EPYC).", "r²SCAN+rVV10 single point, 2 runs (68 atoms): 532 to 976 s each on 8 vCPUs (AMD EPYC).", "rev-vdW-DF2 relaxation (68 atoms): 70 s on 8 vCPUs (AMD EPYC).", "rev-vdW-DF2 single point (68 atoms): 130 s on 8 vCPUs (AMD EPYC).", "vdW-DF2 relaxation (68 atoms): 137 s on 8 vCPUs (AMD EPYC).", "vdW-DF2 single point (68 atoms): 76 s on 16 vCPUs (AMD EPYC).", "RPBE relaxation (68 atoms): 81 s on 8 vCPUs (AMD EPYC).", "RPBE single point (68 atoms): 98 s on 16 vCPUs (Intel Xeon)."]}